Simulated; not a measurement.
{"formula": "C22H36CdN6O10S4", "space_group": "P-1", "property": "spin–orbit splittings at the band edges", "method": {"name": "r²SCAN with spin–orbit coupling", "program": "dft", "known_error": "In our tests on 11 semiconductors with no atom heavier than tellurium, r²SCAN's split-off energies were typically 5% under the measured ones (in Carrier and Wei, arXiv:cond-mat/0403409), while its gaps are usually too narrow, and its spin splittings have had only one test against measurement (Sakano et al., arXiv:1205.3005)."}, "notes": ["The bands, and so the gap, were made self-consistent with spin–orbit coupling, with no atom moved.", "The crystal has an inversion, which with time reversal keeps every level twofold, so no band's spins are split.", "Coordinates of k are in the reciprocal axes of the conventional cell.", "The remaining notes are on the crystal's structure and ground state.", "In a crystal of molecules, the gap in r²SCAN+rVV10 was typically 35 to 45% narrower than by G₀W₀ in our tests."], "values": {"r²SCAN_gap_without_the_coupling_eV": 2.89, "r²SCAN_gap_with_the_coupling_eV": 2.89, "valence_top_at": "zone-boundary point k = (0, 0.5, 0)", "conduction_bottom_at": "zone-boundary point k = (0.5, 0, −0.5)", "valence_spin_splitting_meV": 0, "valence_spin_splitting_coefficient_α_eV_Å": 0, "conduction_spin_splitting_meV": 0, "conduction_spin_splitting_coefficient_α_eV_Å": 0}, "structure": {"cell": {"a": 8.347, "b": 9.334, "c": 10.503, "alpha": 97.54, "beta": 111.92, "gamma": 101.89}, "sites": [["N", "2i", 0.1324, 0.7726, 0.8329], ["N", "2i", 0.2498, 0.7268, 0.3545], ["N", "2i", 0.2712, 0.3142, 0.8636], ["H", "2i", 0.0179, 0.4478, 0.8634], ["H", "2i", 0.0594, 0.6673, 0.038], ["H", "2i", 0.0829, 0.3648, 0.6872], ["H", "2i", 0.0966, 0.0994, 0.6237], ["H", "2i", 0.132, 0.4823, 0.4544], ["H", "2i", 0.1571, 0.2094, 0.5137], ["H", "2i", 0.1801, 0.5019, 0.2386], ["H", "2i", 0.2182, 0.7235, 0.6031], ["H", "2i", 0.3102, 0.433, 0.7185], ["H", "2i", 0.305, 0.4008, 0.4483], ["H", "2i", 0.3296, 0.0453, 0.8091], ["H", "2i", 0.3368, 0.9282, 0.5069], ["H", "2i", 0.411, 0.5904, 0.3391], ["H", "2i", 0.4509, 0.8093, 0.7102], ["H", "2i", 0.4441, 0.8819, 0.17], ["H", "2i", 0.4901, 0.265, 0.0136], ["H", "2i", 0.4579, 0.6218, 0.097], ["H", "2i", 0.5086, 0.8456, 0.5013], ["Cd", "1a", 0, 0, 0], ["C", "2i", 0.0073, 0.6659, 0.1192], ["C", "2i", 0.146, 0.7783, 0.2515], ["C", "2i", 0.1736, 0.3018, 0.9379], ["C", "2i", 0.1967, 0.1947, 0.6214], ["C", "2i", 0.2102, 0.3372, 0.7194], ["C", "2i", 0.2689, 0.5062, 0.4587], ["C", "2i", 0.2769, 0.5761, 0.3381], ["C", "2i", 0.3541, 0.7414, 0.6065], ["C", "2i", 0.3715, 0.8226, 0.4941], ["C", "2i", 0.426, 0.1413, 0.8033], ["C", "2i", 0.4458, 0.2812, 0.9067], ["O", "2i", 0.0469, 0.8029, 0.7201], ["O", "2i", 0.1592, 0.6461, 0.8373], ["O", "2i", 0.1962, 0.8719, 0.9484], ["O", "2i", 0.3662, 0.1633, 0.6632], ["O", "2i", 0.3944, 0.601, 0.5905], ["S", "2i", 0.1589, 0.9628, 0.2635], ["S", "2i", 0.2492, 0.2618, 0.0997]], "relaxed_in": "r²SCAN+rVV10", "starting_structure": "a measured one from the Crystallography Open Database"}, "ground_state": {"method": "r²SCAN+rVV10", "program": "dft", "energy_above_hull_meV_per_atom": 323, "magnetic_order": "none"}, "notes_on_the_results": {"notes": ["Without the coupling, neither edge is a threefold level that lies clear of the other bands, so no split-off energy is given."]}, "run_times": {"this_property": ["r²SCAN single point, 2 runs (79 atoms): 17 s (18 k-points) and 49 s (64 k-points) on 16 vCPUs (Intel Xeon).", "r²SCAN single point with band energies, 3 runs (79 atoms, 18 k-points): from 16 s (bands at 30 k-points) to 76 s (bands at 68 k-points) on 16 vCPUs, summing to 2.4 min.", "r²SCAN+SOC single point with band energies (79 atoms, 18 k-points, with a search for the band edges over many further k-points): 34 s on 16 vCPUs (AMD EPYC).", "Together these used 65 vCPU-minutes."]}}